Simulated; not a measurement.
{"formula": "Mg2Au3Sn", "space_group": "P4/mmm", "property": "relaxed structure and formation energy", "method": {"name": "r²SCAN", "program": "dft", "known_error": "On alloys and other crystals with few anions or none in our tests, it missed measured formation enthalpies by 0.05 eV per atom and volumes by 1.5% on average. Its competing phases and elements may have used any of our builds. Put on one zero, their energies agreed within 0.13 meV per atom in nine of ten, but about one magnetic run in fifty ended in another state."}, "notes": ["A learned potential took the relaxation's first steps, and DFT finished it. No distortion of lower symmetry was looked for, except any that an order of spins or orbitals brings, so the crystal may be unstable against one.", "The values with spin–orbit coupling rest on a further run, with no atom moved. All the others leave it out.", "The hull is built from a list of measured and predicted phases of these elements, in the same method. Most of those were relaxed by a learned potential and then loosely by DFT, which in a few left the potential's cell as it was.", "In our tests the cohesive energies of 22 transition metals missed by 0.4 eV per atom on average, and a compound carries its elements' errors in proportion.", "The states at the Fermi level are averaged over about 0.1 eV.", "A label such as Au1 counts that element's sites, in the structure's order.", "The formation energy is relative to hcp Mg, fcc Au and grey Sn.", "Our list of phases has no other structure of this formula, so none was compared.", "r²SCAN puts grey tin, the reference for Sn, about 0.1 eV per atom too far below white tin, the metal (against the real difference in Mehl et al., arXiv:2010.07168). So a metal's formation energy can be about 0.1 eV too high for each Sn atom, as our fit to measured intermetallics also finds, with a wide scatter. That changes its energy above the hull only where elemental Sn is a competing phase."], "values": {"formation_energy_eV_per_atom": -0.394, "energy_above_hull_meV_per_atom": 81, "cohesive_energy_eV_per_atom": 3.22, "band_gap_eV": 0.0, "states_at_fermi_level_per_eV_per_atom": 0.24, "unenhanced_sommerfeld_coefficient_mJ_per_K2_per_mol_of_atoms": 0.56, "density_g_per_cm3": 11.14, "volume_Å3_per_atom": 18.84, "magnetic_order": "none", "formation_energy_with_spin_orbit_eV_per_atom": -0.397, "band_gap_with_spin_orbit_eV": 0.0, "states_at_fermi_level_with_spin_orbit_per_eV_per_atom": 0.24, "dimensions_of_bonding": 3, "is_polar": false, "nearest_neighbours_Å": {"Mg–Au": 2.81, "Au–Sn": 3.04}, "neighbours": {"Mg": "8 Au (4 at 2.81 and 4 at 2.88 Å), 1 Mg at 3.06 Å and 1 Sn at 3.21 Å", "Au1": "8 Mg at 2.88 Å and 2 Au at 2.93 Å", "Au2": "4 Mg at 2.81 Å, 1 Au at 2.93 Å and 4 Sn at 3.04 Å", "Sn": "8 Au at 3.04 Å, 2 Mg at 3.21 Å and 4 Sn at 3.45 Å"}, "lowest_mixture_of_other_formulas": [{"formula": "MgAuSn", "space_group": "F-43m", "share_of_atoms": 0.5, "formation_energy_eV_per_atom": -0.473, "structure_is_from": "the Materials Project"}, {"formula": "Mg2Au3", "space_group": "I4/mmm", "share_of_atoms": 0.278, "formation_energy_eV_per_atom": -0.533, "structure_is_from": "Alexandria"}, {"formula": "MgAu3", "space_group": "Cmcm", "share_of_atoms": 0.222, "formation_energy_eV_per_atom": -0.408, "structure_is_from": "the Materials Project"}], "energy_above_that_mixture_meV_per_atom": 81}, "structure": {"cell": {"a": 3.452, "c": 9.483}, "sites": [["Mg", "2g", 0, 0, 0.1612], ["Au", "1c", 0.5, 0.5, 0], ["Au", "2h", 0.5, 0.5, 0.3085], ["Sn", "1b", 0, 0, 0.5]], "relaxed_in": "r²SCAN", "before_relaxation": {"source": "a calculated one from the Alexandria database", "space_group": "P4/mmm", "cell": {"a": 3.422, "c": 9.934}, "sites": [["Mg", "2g", 0, 0, 0.1582], ["Au", "1c", 0.5, 0.5, 0], ["Au", "2h", 0.5, 0.5, 0.3077], ["Sn", "1b", 0, 0, 0.5]]}}, "notes_on_the_results": {"notes": ["The relaxed crystal is itself among the listed phases, one from Alexandria.", "No lower state came from starting with parallel spins."]}, "run_times": {"relaxation_and_ground_state": ["The learned potential PET-MAD, first guess at the structure, which DFT may not use (6 atoms): 12 s on 4 vCPUs (AMD EPYC).", "r²SCAN single point, 5 runs (6 atoms): from 7 s (294 k-points, light settings) to 12 s (768 k-points) on 4 vCPUs (AMD EPYC), summing to 48 s.", "r²SCAN relaxation (6 atoms, 324 k-points, 7 steps): 17 s on 4 vCPUs (AMD EPYC).", "r²SCAN relaxation (6 atoms, 768 k-points, 5 steps): 8 s on 16 vCPUs (AMD EPYC).", "r²SCAN single point with band energies (6 atoms, 384 k-points, bands at 196 k-points): 17 s on 4 vCPUs (AMD EPYC).", "r²SCAN single point with density of states (6 atoms, 144 k-points, 1,152-point k-mesh for the density of states): 14 s on 4 vCPUs (AMD EPYC).", "r²SCAN+SOC single point with density of states (6 atoms, 144 k-points, 1,152-point k-mesh for the density of states): 12 s on 16 vCPUs (AMD EPYC).", "Together these used 13 vCPU-minutes."]}}